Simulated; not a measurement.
{"formula": "MnF2", "space_group": "Fm-3m", "property": "magnetic ground state among collinear orders", "method": {"name": "r²SCAN+U (U = 1.7 eV on Mn)", "program": "dft", "known_error": "On oxides and halides with a U in our tests, it told rightly whether a magnet has a net moment or is an antiferromagnet in 158 of 184, missed measured ordered moments by 0.3 μB on average, and gave an order to 10 of 11 that really have none. Its competing phases and elements may have used any of our builds. Put on one zero, their energies agreed within 0.13 meV per atom in nine of ten, but about one magnetic run in fifty ended in another state."}, "notes": ["The moments are spins alone, and a site's is that within a sphere whose radius is about 0.4 of its atom's shortest bond.", "In our tests on five chlorides and bromides, the gap in r²SCAN with a U was up to 1.5 eV too narrow. We have tested no fluoride, whose gap may be several eV too narrow."], "caution": "Some of these results are doubtful; see the notes after them.", "values": {"magnetic_order": "antiferromagnetic", "kind_of_order_is_decided_in_this_method": true, "net_moment_μB_per_formula_unit": 0.0, "site_moments_μB": {"Mn": [4.4, -4.4]}, "list_of_orders": [{"order": "the ground state's order (spins opposed in 2/3 of the Mn–Mn pairs at 3.66 Å and 1/3 at 5.18 Å)", "energy_meV_per_magnetic_atom": -6.9}, {"order": "spins opposed in 2/3 of the Mn–Mn pairs at 3.66 Å and none at 5.18 Å", "energy_meV_per_magnetic_atom": -6.4}, {"order": "spins opposed in half of the Mn–Mn pairs at 3.66 Å and all at 5.18 Å", "energy_meV_per_magnetic_atom": -5.8}, {"order": "spins opposed in 1/4 of the Mn–Mn pairs at 3.66 Å and half at 5.18 Å", "energy_meV_per_magnetic_atom": -2.9}, {"order": "parallel spins", "energy_meV_per_magnetic_atom": 0}]}, "structure": {"cell": {"a": 5.173}, "sites": [["Mn", "4a", 0, 0, 0], ["F", "8c", 0.25, 0.25, 0.25]], "relaxed_in": "r²SCAN+U (U = 1.7 eV on Mn)", "starting_structure": "a calculated one from the Alexandria database"}, "ground_state": {"method": "r²SCAN+U", "program": "dft", "energy_above_hull_meV_per_atom": 27}, "notes_on_the_results": {"notes": ["By their coarse meshes of k-points, the list's energies can be several meV off.", "The crystal lies 27 meV per atom above another structure of this formula, a measured one (COD 9007535) in space group P4_2/mnm.", "Spins are opposed in 2/3 of the Mn–Mn pairs at 3.66 Å and in 1/3 at 5.17 Å.", "This is the lowest state found from five collinear starts. The list's distances and energies, per Mn, are from rougher runs with fewer k-points, on the structure relaxed from parallel spins. With the two compared states relaxed and with the full k-points, this state lies 6.9 meV per Mn below parallel spins."]}}